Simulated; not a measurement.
{"formula": "Zn3As2", "space_group": "P4_2/nmc", "property": "relaxed structure and ground state", "method": {"name": "SCAN", "program": "VASP 6.6.1", "in_general": "The crystal is relaxed with density functional theory in VASP, a plane-wave PAW code, using SCAN, a meta-GGA functional, with spin. DFT starts from a learned potential's guess (PET-MAD or PET-OMat) where that lies near the starting structure, and from the starting structure too where the guess goes far. A few collinear magnetic orders are tried wherever a moment survives, and the relaxation keeps the starting symmetry unless such an order lowers it. All this is at 0 K, for perfectly ordered crystals, without zero-point energy, spin–orbit coupling, a Hubbard U or long-range dispersion forces. VASP gives the energies, forces and stresses, and our own optimiser moves the atoms and the cell, with the stress corrected for the finite cutoff."}, "structure": {"origin_choice": 2, "cell": {"a": 8.288, "c": 11.645}, "sites": [["Zn", "8g", 0.25, 0.029, 0.1387], ["Zn", "8g", 0.25, 0.5, 0.3921], ["Zn", "8g", 0.25, 0.5288, 0.8656], ["As", "4c", 0.75, 0.25, -0.0034], ["As", "4d", 0.25, 0.25, 0.4974], ["As", "8f", -0.0015, 1.0015, 0.25]], "relaxed_in": "SCAN", "starting_structure": "a calculated one from the Materials Project", "before_relaxation": {"space_group": "P4_2/nmc", "origin_choice": 2, "cell": {"a": 8.327, "c": 11.736}, "sites": [["Zn", "8g", 0.25, 0.0304, 0.1362], ["Zn", "8g", 0.25, 0.5032, 0.3962], ["Zn", "8g", 0.25, 0.528, 0.8601], ["As", "4c", 0.75, 0.25, 0.0033], ["As", "4d", 0.25, 0.25, 0.4963], ["As", "8f", 0.0023, 0.9977, 0.25]]}}, "values": {"volume_Å3_per_atom": 20.0, "density_g_per_cm3": 5.75, "formation_energy_eV_per_atom": -0.152, "band_gap_eV": 0.13, "least_direct_gap_eV": 0.14, "magnetic_order": "none"}, "notes_on_the_results": {"notes": ["Relaxed Zn₃As₂: space group P4_2/nmc, 40 atoms in the primitive cell, 20.00 Å³ per atom, 5.75 g/cm³", "Neighbours: Zn1 has 4 As (1 at 2.46, 2 at 2.47 and 1 at 2.80 Å) and 4 Zn (1 at 2.96, 2 at 3.13 and 1 at 3.22 Å) [ZnAs₄ tetrahedron, uneven bonds, angles 103 to 115°]. Zn2 has 4 As (1 at 2.40, 1 at 2.41 and 2 at 2.66 Å) and 5 Zn (1 at 2.96, 2 at 3.12 and 2 at 3.13 Å) [ZnAs₄ tetrahedron, uneven bonds, angles 103 to 119°]. Zn3 has 4 As (1 at 2.44, 2 at 2.47 and 1 at 2.77 Å) and 2 Zn at 3.12 Å [ZnAs₄ tetrahedron, uneven bonds, angles 103 to 115°]. As1 has 6 Zn (2 at 2.40, 2 at 2.44 and 2 at 2.80 Å). As2 has 6 Zn (2 at 2.41, 2 at 2.46 and 2 at 2.77 Å). As3 has 6 Zn (4 at 2.47 and 2 at 2.66 Å).", "Formation energy: −0.152 eV per atom, from hcp Zn (space group P6_3/mmc) and grey As (space group R-3m).", "Magnetism: no moments survive from a start with parallel spins.", "Band gap (SCAN): 0.13 eV, indirect, from Γ to a point near k = (0, 0, 0.07). At their nearest, the two edges' k-points lie 0.04 Å⁻¹ apart. The least direct gap is 0.14 eV, at a point near k = (0, 0, 0.07). Here k is in the reciprocal axes of the conventional cell."]}, "run_times": {"this_calculation": ["The learned potential PET-MAD, first guess at the structure, which DFT may not use (40 atoms): 9 s on 4 vCPUs (AMD EPYC).", "VASP, SCAN single point, 3 runs (40 atoms): from 15 min (36 k-points) to 30 min (8 k-points, spin-polarised, light settings) on 16 vCPUs, summing to 66 min.", "The learned potential PET-OMat, finite-difference Hessian to precondition DFT's relaxation (40 atoms): 12 s on 4 vCPUs (AMD EPYC).", "VASP, SCAN relaxation (40 atoms, 36 k-points, 7 steps): 66 min on 32 vCPUs (AMD EPYC).", "VASP, SCAN single point with band energies (40 atoms, 36 k-points, bands at 73 k-points): 82 min on 16 vCPUs (AMD EPYC).", "Together these used 75 vCPU-hours."]}}